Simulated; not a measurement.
{"formula": "YTiZn2", "space_group": "P4/mmm", "property": "electric field gradients and quadrupole couplings", "method": {"name": "r²SCAN", "program": "dft", "known_error": "In our tests on 74 crystals, none a known magnet or with a U, 83 quadrupole couplings lay typically 10% from the measured ones, but small ones can be far off, and in four salts with nearly degenerate d orbitals Fe's Mössbauer splittings were mostly 1.6 to 3 times too large."}, "notes": ["The gradients are for atoms at rest. Vzz is the tensor's principal value of largest size. A coupling is the size of eQVzz/h, for the isotope's tabulated quadrupole moment Q (Stone, IAEA, INDC(NDS)-0833, 2021).", "The gradients are those of the magnetic state, whose order, uneven filling of the orbitals or slight distortion can give a site a gradient or an asymmetry that the structure's symmetry forbids. Where it makes a site's atoms differ, the largest is given. An NQR line leaves out the hyperfine field of that order, which would split it.", "The remaining notes are on the crystal's structure and ground state.", "r²SCAN can give a metal moments that are too large, or that the real one lacks, and can choose the wrong order."], "caution": "Some of these results are doubtful; see the notes after them.", "values": {"sites": {"Y": {"Vzz_1e21_V_per_m2": -5.48, "asymmetry": 0.27}, "Ti": {"Vzz_1e21_V_per_m2": -1.18, "asymmetry": 0.72, "isotope": "49Ti", "quadrupole_coupling_size_MHz": 7.04, "highest_NQR_line_MHz": 1.43}, "Zn": {"Vzz_1e21_V_per_m2": -0.7, "asymmetry": 0.63, "Vzz_axis": "along c (towards a neighbouring Zn)", "isotope": "67Zn", "quadrupole_coupling_size_MHz": 2.06, "highest_NQR_line_MHz": 0.578}}}, "structure": {"cell": {"a": 3.37, "c": 6.618}, "sites": [["Y", "1a", 0, 0, 0], ["Ti", "1b", 0, 0, 0.5], ["Zn", "2h", 0.5, 0.5, 0.2917]], "relaxed_in": "r²SCAN", "starting_structure": "a calculated one from the Alexandria database"}, "ground_state": {"method": "r²SCAN", "program": "dft", "energy_above_hull_meV_per_atom": 78, "magnetic_order": "antiferromagnetic"}, "notes_on_the_results": {"notes": ["At Y and Ti, a coarser mesh of k-points may change the gradient by up to a quarter, or by 0.04 × 10²¹ V/m² where it is small.", "The remaining notes are on the crystal's structure and ground state.", "In its magnetic order, a distortion strains the crystal by up to 0.5%, which is averaged out in the structure that is given."]}, "run_times": {"this_property": ["r²SCAN single point with electric field gradients, 2 runs (8 atoms, spin-polarised): 45 s (1,274 k-points) and 98 s (2,592 k-points) on 16 vCPUs (Intel Xeon)."]}}